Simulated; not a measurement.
{"formula": "La6AuZn", "space_group": "I4/mmm", "property": "Mössbauer parameters", "of": {"nucleus": "197Au"}, "method": {"name": "r²SCAN", "program": "dft", "known_error": "Those of linear gold(I) were 11 to 38% too small, and those of square-planar gold(III) up to 1.9 mm/s off, most of all where the measured one is near zero. These runs use the DFT code's usual PAW data, as the ground state did."}, "notes": ["The hyperfine field rests on the calculated magnetic order, leaves out its orbital and dipolar parts, which can be as large, and isn't given as a value. It has hardly been tested at this nucleus, and may be several times off.", "Spin–orbit coupling is left out, which can move the gradients at and beside Au. In our tests it moved some heavy elements' by next to nothing, and Bi's in Bi₂Se₃ by over half.", "The gradients are those of the magnetic state, whose order, uneven filling of the orbitals or slight distortion can give a site a gradient or an asymmetry that the structure's symmetry forbids.", "The line was fitted to shifts from −1.47 to +2.45 mm/s, so one outside that range may be further off.", "The remaining notes are on the crystal's structure and ground state.", "r²SCAN can give a metal moments that are too large, or that the real one lacks, and can choose the wrong order."], "structure": {"cell": {"a": 5.399, "c": 17.896}, "sites": [["La", "4e", 0, 0, 0.2518], ["La", "8g", 0, 0.5, 0.1017], ["Au", "2a", 0, 0, 0], ["Zn", "2b", 0, 0, 0.5]], "relaxed_in": "r²SCAN", "starting_structure": "a calculated one from the Alexandria database"}, "values": {"sites": {"Au": {"isomer_shift_mm_per_s": null, "quadrupole_splitting_mm_per_s": -0.91, "Vzz_1e21_V_per_m2": -8.6, "asymmetry": 0, "Vzz_axis": "along c", "contact_hyperfine_field_T": null}}}, "ground_state": {"method": "r²SCAN", "program": "dft", "energy_above_hull_meV_per_atom": null, "magnetic_order": "antiferromagnetic"}, "notes_on_the_results": {"notes": ["The parameters are for atoms at rest. Velocities are for the γ ray of 77.3 keV. The splitting has the sign of eQVzz, for the ground level's tabulated quadrupole moment Q of +547 mb (Stone, IAEA, INDC(NDS)-0833, 2021).", "At Au the isomer shift comes out as +6.46 mm/s.", "At Au the calculation gives a contact hyperfine field of size 23.5 T.", "By Löwdin's projections in the DFT code, Au's d orbitals hold 9.59 electrons, and dxy + dx²−y² − (dxz + dyz)/2 − dz² is 0.00, with z along the axis of Vzz. These counts move charge from anions to cations, so they compare only between sites with like neighbours, and to about 0.03 electron. A positive imbalance makes Vzz more positive, but uneven p orbitals, which aren't counted, often outweigh it.", "The isomer shift is against a source in Pt, from the density at the nucleus by a straight line that is fitted to the measured shifts of 12 sites. It misses those by nearly a fifth of their range, so the shift isn't given as a value.", "The remaining notes are on the crystal's structure and ground state.", "We don't give the energy above the hull, which is in doubt."]}, "run_times": {"this_property": ["r²SCAN single point with electric field gradients (16 atoms, 392 k-points, spin-polarised): 87 s on 16 vCPUs (Intel Xeon).", "r²SCAN single point with electric field gradients on a coarser k-mesh as a check (16 atoms, 243 k-points, spin-polarised): 5.0 min on 4 vCPUs (Intel Xeon).", "r²SCAN single point, 2 runs (16 atoms, 243 k-points, spin-polarised): 90 s to 2.3 min each on 16 vCPUs (AMD EPYC).", "Together these used 1.7 vCPU-hours."]}}